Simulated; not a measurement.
{"step": "N2H4* + Cl* → NH2NH* + HCl*", "covered_by": "Cl*, 8 in the cell, or 7.8 a nm²", "face": "Ir(111)", "about": "Part of a network of reactions for the thermal atomic layer deposition of Ir on itself. The slab was cut from the crystal at rev-vdW-DF2's lattice (a = 3.859 Å), and is 11.1 Å thick, with its lowest 67% of atoms held. In rev-vdW-DF2's tests of this slab with Cl, CO and an adatom, a finer k-mesh than the energies' moved an energy of adsorption by up to 0.02 eV (1.0%), a wider cell (where the site was the same) by 0.05 eV (2.3%), and more held layers by 0.06 eV (2.9%), where the percentages are of those energies' mean size.", "method": "Plane-wave PAW DFT in our DFT code. rev-vdW-DF2 made the structures and vibrations, from starts that learned potentials proposed, and r²SCAN+rVV10, optB88-vdW and RPBE are single points on those structures. optB88-vdW is close kin to rev-vdW-DF2, so their agreement shows little. RPBE has no dispersion, so it binds large fragments too weakly, to the slab and to each other. A star marks what is adsorbed. Energies are electronic, with no zero-point energy unless they say so. PET-MAD ran with D3 dispersion. The slab is Ir96, with its lowest 64 atoms held, in a cell of 1.03 nm² by 30 Å, with a dipole correction. Its k-mesh is 2×2 shifted for structures and 3×3 shifted for energies, which are extrapolated from a Gaussian smearing of 0.2 eV. Each energy had a search for lower electronic states. rev-vdW-DF2's also tested for a magnet, and the other methods have spin only where it found one. In a bond or a structure the slab's atoms are marked (s) and the layer's (l), and z is from the slab's highest atom under the layer alone. Atoms count as bonded within 1.22 times the sum of their covalent radii plus 0.1 Å, and hollows of different stacking aren't told apart. Wavenumbers are with the slab held still, so by the reduced mass the stretch of a bond to one of its atoms is too low, by up to about half where that atom is much the lighter. The layer is held still too, so the stretch of a heavy atom's bond to one of its light atoms can be several times too low. The layer's copies are spectators, and whatever the equation names is added to them. Every structure has that same count, which stay whole on the slab but are arranged anew, and its energy is taken against the layer alone, as its own search arranged it, which needn't be the lowest way. What is added can squeeze the spectators into the rest of a small cell, which can cost more than on a wide face at this coverage. Only a metal atom that is added, bare or in a complex, may bond to spectators, and not if one of its ligands is their like. Any other bond to one counts as another species, and so as another step. Whether such a layer would form, or last at a process's temperature, isn't tested here. Each reactant and product is at its lowest found, in a cell of its own with the whole layer.", "the_layer_alone_in_rev-vdW-DF2": {"copies_by_their_bonds": {"Cl to 1 Ir": 4, "Cl to 3 Ir": 4}}, "search": "The learned potential PET-MAD began 18 scans and 40 guesses with the bonds half made, tried tops in 64 further arrangements of the spectators, and refined the lowest. DFT tried 3 of its lowest paths, and a lower one may exist. Moves between sites, of the spectators too, are taken to be faster than the step.", "known_errors": ["Against 15 barriers of small molecules on Ru, Rh, Ir and NiAl, derived from measurements (three are those of functionals that match molecular beams, one of them RPBE), the mean absolute error was 0.41 eV (46% of the mean size) in rev-vdW-DF2, 0.50 (55%) in r²SCAN+rVV10, 0.35 (39%) in optB88-vdW and 0.16 (18%) in RPBE. On average rev-vdW-DF2 put the 7 from the gas 0.56 eV (77%) too low, the 5 splittings on the surface 0.29 eV (31%) too low and the 3 recombinations 0.28 eV (22%) too high. In rev-vdW-DF2, 29 differences between them of over 0.2 eV (0.87 on average) were 58% off, and 86% had the right sign. So rev-vdW-DF2 missed our pass mark (0.2 eV and 25%, with differences under 50% off and 85% right in sign). RPBE met it. Trends between faces are barely tested. No measured case had a halogen, a precursor or a large ligand, or was on Mo or a silicide.", "That check is of clean faces. Among spectators only two values were checked, water's binding among O on Ru and CO's barrier to burning among O on Rh (with 0.44 of a layer, against the measured 0.5), and the mean absolute error was 0.18 eV (20% of the mean size) in rev-vdW-DF2, 0.33 (37%) in r²SCAN+rVV10, 0.18 (21%) in optB88-vdW and 0.27 (30%) in RPBE. These are too few for a pass.", "A lower arrangement may exist. A fragment that is no step's reactant has seldom had such a start.", "Of 161 random states and tops on covered faces, a search twice as long from another seed found one lower by over 0.1 eV for 29 (18%), by 1.12 eV at most, and only a higher one for 25. It found one for 1 of the 2 that had none.", "In 14 random cases with no spin in the narrower cells, VASP's r²SCAN+rVV10 gave the saddles' heights over their two ends within 0.008 eV of this program's on average (1.0% of their mean size), and 0.04 eV at worst."], "outcome": "The top is a saddle that was converged on DFT's forces, with a negative curvature along its mode. DFT relaxations from its two sides gave the structures before and after it. Those could stop at 0.05 eV/Å, so either may be a shelf and no true minimum.", "top_above_the_reactants_eV": {"covered": {"rev-vdW-DF2": 1.12, "r²SCAN+rVV10": 1.29, "optB88-vdW": 1.15, "RPBE": 0.73, "range": "0.56 eV, 52% of their mean size (0.17 eV without RPBE)"}, "clean": {"rev-vdW-DF2": 1.19, "r²SCAN+rVV10": 1.4, "optB88-vdW": 1.07, "RPBE": 0.78}}, "top_above_the_products_eV": {"covered": {"rev-vdW-DF2": 0.3, "r²SCAN+rVV10": 0.26, "optB88-vdW": 0.29, "RPBE": 0.45, "range": "0.19 eV, 58% of their mean size (0.04 eV without RPBE)"}, "clean": {"rev-vdW-DF2": 0.34, "r²SCAN+rVV10": 0.45, "optB88-vdW": 0.26, "RPBE": 0.06}}, "reaction_energy_eV": {"covered": {"rev-vdW-DF2": 0.82, "r²SCAN+rVV10": 1.03, "optB88-vdW": 0.86, "RPBE": 0.28, "range": "0.75 eV, 100% of their mean size (0.21 eV without RPBE)", "signs": "agree"}, "clean": {"rev-vdW-DF2": 0.85, "r²SCAN+rVV10": 0.95, "optB88-vdW": 0.81, "RPBE": 0.72}}, "rise_of_the_top_from_the_clean_face_eV": {"rev-vdW-DF2": 0.33, "r²SCAN+rVV10": 0.41, "optB88-vdW": 0.31, "RPBE": 0.76, "range": "0.45 eV, 99% of their mean size (0.10 eV without RPBE)", "signs": "agree"}, "rates": {"about": "By transition-state theory, at kT/h over the highest in free energy of the top and the two sides, with no tunnelling, diffusion or count of equivalent paths. Where two fragments meet, a constant is per site, and is to be multiplied by both coverages. The adsorbate's atoms vibrate harmonically on a rigid slab, with imaginary modes and those under 50 cm⁻¹ raised to that, which understates the entropy of what is loosely bound. They leave out the layer's own vibrations and the entropy of its arrangements.", "°C": [200, 300, 400], "forward": {"rev-vdW-DF2_zero_point_change_to_the_top_eV": -0.19, "rev-vdW-DF2_prefactor_over_the_top_at_300_°C_per_s": "3.0e+13", "log10_rate_constant_per_s": {"rev-vdW-DF2": [3.6, 5.4, 6.6], "r²SCAN+rVV10": [1.8, 3.9, 5.4], "optB88-vdW": [3.2, 5.1, 6.4], "RPBE": [7.7, 8.8, 9.6], "range": [5.9, 4.9, 4.2], "range_without_RPBE": [1.8, 1.5, 1.2]}}, "backward": {"rev-vdW-DF2_zero_point_change_to_the_top_eV": -0.02, "rev-vdW-DF2_prefactor_over_the_top_at_300_°C_per_s": "1.5e+12", "log10_rate_constant_per_s": {"rev-vdW-DF2": [9.2, 9.7, 10.1], "r²SCAN+rVV10": [9.6, 10.1, 10.4], "optB88-vdW": [9.3, 9.8, 10.2], "RPBE": [7.6, 8.4, 9.0], "range": [2.0, 1.7, 1.4], "range_without_RPBE": [0.4, 0.4, 0.3]}}}, "in_rev-vdW-DF2": {"apart": {"N2H4*": "N to 1 Ir (×2)", "Cl*": "Cl to 2 Ir", "HCl*": "it lies clear of the slab", "NH2NH*": "N to 2 Ir; N to 1 Ir"}, "along_the_path": {"before": {"eV_against_the_top_on_the_structures_mesh": -0.09, "parting_N1–H2_Å": 1.1, "forming_H2–Cl7_Å": 1.88, "bonded": "N to 1 Ir (×2)"}, "top": {"eV_against_the_top_on_the_structures_mesh": 0.0, "parting_N1–H2_Å": 1.38, "forming_H2–Cl7_Å": 1.49, "bonded": "N to 1 Ir (×2)"}, "after": {"eV_against_the_top_on_the_structures_mesh": -0.04, "parting_N1–H2_Å": 1.84, "forming_H2–Cl7_Å": 1.33, "bonded": "N to 1 Ir (×2)"}}, "at_the_top": {"bonds_to_the_slab_Å": {"N1–Ir(s)": [2.08], "N4–Ir(s)": [2.12]}, "own_bonds_Å": {"N1–H3": 1.03, "N1–N4": 1.46, "N4–H5": 1.04, "N4–H6": 1.03, "H2–Cl7": 1.49}, "bader_charge_e": -0.12, "bader_charges_e": {"N1": -0.63, "H2": 0.41, "H3": 0.4, "N4": -0.68, "H5": 0.44, "H6": 0.43, "Cl7": -0.49}, "work_function_eV": {"the_layer_alone": 6.01, "with_it": 6.48}, "wavenumbers_cm-1": "536i 43 71 210 248 298 342 488 677 735 849 873 1100 1175 1187 1218 1367 1468 3175 3226 3262", "to_the_nearest_spectators_Å": ["H5–Cl(l) 2.23", "H3–Cl(l) 2.28", "N4–Cl(l) 3.12"], "structure_Å": "N1 0.00 0.00 2.01; H2 -0.45 -0.79 3.05; H3 0.93 0.25 2.38; N4 -0.76 1.25 2.02; H5 -1.67 1.06 2.47; H6 -0.23 1.98 2.53; Cl7 -0.78 -1.37 4.38; Ir(s) 0.27 -0.49 0.01; Ir(s) -1.06 1.82 -0.01; Cl(l) -3.11 -0.61 2.22; Cl(l) 2.06 2.24 2.31; Cl(l) -2.29 3.94 2.33"}}, "notes": ["HCl* is bound differently on the clean face (Cl to 1 Ir), so the two faces' values are of unlike states."], "run_times": ["a search for a fragment's layers with the learned potential PET-MAD (112 atoms): 2,053 s on 16 vCPUs (AMD EPYC).", "anneals by molecular dynamics, and relaxations with a learned potential, and not DFT (104 atoms): 101 s on one shared H100.", "relaxations with a learned potential, and not DFT (104 atoms): 1 s on one shared H100.", "rev-vdW-DF2 relaxation of a slab in our DFT code, 5 runs (104 atoms): 65 to 129 s each on 16 vCPUs (AMD EPYC).", "rev-vdW-DF2 single point on a slab in our DFT code, with a search for lower electronic states, 4 runs (104 to 111 atoms): 75 to 1,619 s each on 16 vCPUs (AMD EPYC, Intel Xeon).", "a search for a fragment's poses with the learned potential PET-MAD (102 atoms): 273 s on 16 vCPUs (AMD EPYC).", "a search for a step's saddles with the learned potential PET-MAD, 2 runs (103 to 111 atoms): 2,246 to 2,836 s each on 16 vCPUs (AMD EPYC, Intel Xeon).", "a search for a fragment's poses among spectators with the learned potential PET-MAD (110 atoms): 723 s on 16 vCPUs (AMD EPYC).", "rev-vdW-DF2 search for a saddle and its ends in our DFT code, with the learned potential PET-MAD choosing the steps (111 atoms): 2,947 s on 16 vCPUs (Intel Xeon).", "r²SCAN+rVV10 single point on a slab in our DFT code, with a search for lower electronic states, 2 runs (104 to 111 atoms): 265 to 359 s each on 16 vCPUs (AMD EPYC).", "optB88-vdW single point on a slab in our DFT code, with a search for lower electronic states, 2 runs (104 to 111 atoms): 101 to 127 s each on 16 vCPUs (AMD EPYC).", "RPBE single point on a slab in our DFT code, with a search for lower electronic states, 2 runs (104 to 111 atoms): 64 to 124 s each on 16 vCPUs (AMD EPYC, Intel Xeon).", "rev-vdW-DF2 force constants of an adsorbate by finite differences in our DFT code, 2 runs (111 atoms): 988 to 1,065 s each on 16 vCPUs (Intel Xeon)."]}